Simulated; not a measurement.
{"step": "Rh(Me-amd)(CO)2* → Rh(CO)2* + Me-amd*", "covered_by": "Zn*, 25 in the cell, or 15.9 a nm²", "abbreviations": {"Me-amd": "N,N'-dimethylacetamidinate, C4H9N2"}, "face": "Rh(111)", "about": "Part of a network of reactions for the thermal atomic layer deposition of Rh on itself. The slab was cut from the crystal at rev-vdW-DF2's lattice (a = 3.811 Å), and is 6.6 Å thick, with its lowest 50% of atoms held. In rev-vdW-DF2's tests of this slab with Cl, CO and an adatom, a finer k-mesh than the energies' moved an energy of adsorption by up to 0.01 eV (0.6%), a wider cell (where the site was the same) by 0.04 eV (2.1%), and more held layers by 0.06 eV (3.0%), where the percentages are of those energies' mean size. The clean slab has no moment in rev-vdW-DF2, but r²SCAN+rVV10 has a magnetic state that is 3 meV an atom lower, which isn't used.", "method": "Plane-wave PAW DFT in our DFT code. rev-vdW-DF2 made the structures and vibrations, from starts that learned potentials proposed, and r²SCAN+rVV10, optB88-vdW and RPBE are single points on those structures. optB88-vdW is close kin to rev-vdW-DF2, so their agreement shows little. RPBE has no dispersion, so it binds large fragments too weakly, to the slab and to each other. A star marks what is adsorbed. Energies are electronic, with no zero-point energy unless they say so. PET-MAD ran with D3 dispersion. The slab is Rh100, with its lowest 50 atoms held, in a cell of 1.57 nm² by 27.5 Å, with a dipole correction. Its k-mesh is 2×2 shifted for structures and 3×3 for energies, which are extrapolated from a Gaussian smearing of 0.2 eV. Each energy had a search for lower electronic states. rev-vdW-DF2's also tested for a magnet, and the other methods have spin only where it found one. In a bond or a structure the slab's atoms are marked (s) and the layer's (l), and z is from the slab's highest atom under the layer alone. Atoms count as bonded within 1.22 times the sum of their covalent radii plus 0.1 Å, and hollows of different stacking aren't told apart. Wavenumbers are with the slab held still, so by the reduced mass the stretch of a bond to one of its atoms is too low, by up to about half where that atom is much the lighter. The layer is held still too, so the stretch of a heavy atom's bond to one of its light atoms can be several times too low. The layer serves as the surface. Its atoms stay near their places in the lowest arrangement found in which all touch the slab, and none of the slab's moves by over about 1.8 Å. Each energy is taken against that layer alone. Whatever the equation names is added to the whole layer. Whether such a layer would form, or last at a process's temperature, isn't tested here. Each reactant and product is at its lowest found, in a cell of its own with the whole layer.", "the_layer_alone_in_rev-vdW-DF2": {"copies_by_their_bonds": {"Zn to 3 Rh": 25}, "contacts_of_bonding_length_between_copies": {"Zn–Zn": 75}}, "search": "The learned potential PET-MAD began 32 scans, and refined the lowest. DFT tried 3 of its lowest paths, and a lower one may exist. Moves between sites are taken to be faster than the step.", "known_errors": ["Against 15 barriers of small molecules on Ru, Rh, Ir and NiAl, derived from measurements (three are those of functionals that match molecular beams, one of them RPBE), the mean absolute error was 0.41 eV (46% of the mean size) in rev-vdW-DF2, 0.50 (55%) in r²SCAN+rVV10, 0.35 (39%) in optB88-vdW and 0.16 (18%) in RPBE. On average rev-vdW-DF2 put the 7 from the gas 0.56 eV (77%) too low, the 5 splittings on the surface 0.29 eV (31%) too low and the 3 recombinations 0.28 eV (22%) too high. In rev-vdW-DF2, 29 differences between them of over 0.2 eV (0.87 on average) were 58% off, and 86% had the right sign. So rev-vdW-DF2 missed our pass mark (0.2 eV and 25%, with differences under 50% off and 85% right in sign). RPBE met it. Trends between faces are barely tested. No measured case had a halogen, a precursor or a large ligand, or was on Mo or a silicide.", "In all 26 whole reactions that were checked against tabulated enthalpies (of metal halides, carbonyls and RuO₄), all four methods put the way from the gaseous precursor to the film too far uphill, by a mean 1.6 to 1.9 eV a molecule (47% to 57% of the mean size). Their spread doesn't show this error, and how it's shared among the steps is unknown.", "That check is of clean faces. Among spectators only two values were checked, water's binding among O on Ru and CO's barrier to burning among O on Rh (with 0.44 of a layer, against the measured 0.5), and the mean absolute error was 0.18 eV (20% of the mean size) in rev-vdW-DF2, 0.33 (37%) in r²SCAN+rVV10, 0.18 (21%) in optB88-vdW and 0.27 (30%) in RPBE. These are too few for a pass.", "A lower arrangement may exist. A fragment that is no step's reactant has seldom had such a start.", "Of 161 random states and tops on covered faces, a search twice as long from another seed found one lower by over 0.1 eV for 29 (18%), by 1.12 eV at most, and only a higher one for 25. It found one for 1 of the 2 that had none.", "In 14 random cases with no spin in the narrower cells, VASP's r²SCAN+rVV10 gave the saddles' heights over their two ends within 0.008 eV of this program's on average (1.0% of their mean size), and 0.04 eV at worst."], "outcome": "The top is a saddle that was converged on DFT's forces, with a negative curvature along its mode. DFT relaxations from its two sides gave the structures before and after it. Those could stop at 0.05 eV/Å, so either may be a shelf and no true minimum. The saddle's mode hardly changes the reacting Rh–N distance, so it's mainly another motion, such as a turn, a slide or an approach to the slab.", "top_above_the_reactants_eV": {"covered": {"rev-vdW-DF2": 0.2, "r²SCAN+rVV10": 0.16, "optB88-vdW": 0.19, "RPBE": 0.19, "range": "0.04 eV, 22% of their mean size (0.04 eV without RPBE)"}, "clean": {"r²SCAN+rVV10": 0.3, "optB88-vdW": 0.26, "RPBE": 0.38}}, "top_above_the_free_molecule_eV": {"covered": {"rev-vdW-DF2": -1.12, "r²SCAN+rVV10": -1.57, "optB88-vdW": -1.26, "RPBE": 0.72, "range": "2.29 eV, 196% of their mean size (0.45 eV without RPBE)", "signs": "differ, but only by RPBE's"}, "clean": {"rev-vdW-DF2": -3.29, "r²SCAN+rVV10": -3.93, "optB88-vdW": -3.25, "RPBE": -0.59}}, "rise_of_the_top_from_the_clean_face_eV": {"rev-vdW-DF2": 2.17, "r²SCAN+rVV10": 2.36, "optB88-vdW": 2.0, "RPBE": 1.31, "range": "1.05 eV, 54% of their mean size (0.36 eV without RPBE)", "signs": "agree"}, "rates": {"about": "By transition-state theory, at kT/h over the highest in free energy of the top and the two sides, with no tunnelling, diffusion or count of equivalent paths. Where two fragments meet, a constant is per site, and is to be multiplied by both coverages. The adsorbate's atoms vibrate harmonically on a rigid slab, with imaginary modes and those under 50 cm⁻¹ raised to that, which understates the entropy of what is loosely bound. They leave out the layer's own vibrations and the entropy of its arrangements. The products apart have no energy here, so no rise to them is counted.", "°C": [200, 300, 400], "forward": {"rev-vdW-DF2_zero_point_change_to_the_top_eV": -0.01, "rev-vdW-DF2_prefactor_over_the_top_at_300_°C_per_s": "3.1e+12", "log10_rate_constant_per_s": {"rev-vdW-DF2": [10.5, 10.9, 11.1], "r²SCAN+rVV10": [10.9, 11.2, 11.4], "optB88-vdW": [10.6, 10.9, 11.2], "RPBE": [10.5, 10.9, 11.1], "range": [0.4, 0.3, 0.3], "range_without_RPBE": [0.4, 0.3, 0.3]}}, "from_the_gas": {"about": "Of an ideal gas that is trapped at every collision, and then either leaves or takes this step, on 15 sites a nm².", "collisions_per_site_and_s_at_10_Pa": [5200.0, 4700.0, 4300.0], "log10_chance_per_collision": {"rev-vdW-DF2": [0.0, 0.0, 0.0], "r²SCAN+rVV10": [0.0, 0.0, 0.0], "optB88-vdW": [0.0, 0.0, 0.0], "RPBE": [-14.5, -13.0, -12.0], "range": [14.5, 13.0, 12.0], "range_without_RPBE": [0.0, 0.0, 0.0]}}}, "in_rev-vdW-DF2": {"apart": {"Rh(Me-amd)(CO)2*": "Rh to 3 Zn; N to 1 Zn"}, "along_the_path": {"before": {"eV_against_the_top_on_the_structures_mesh": -0.14, "parting_Rh1–N6_Å": 2.18, "bonded": "Rh to 2 Zn; N to 1 Zn"}, "top": {"eV_against_the_top_on_the_structures_mesh": 0.0, "parting_Rh1–N6_Å": 2.2, "bonded": "Rh to 3 Zn; N to 1 Zn"}, "after": {"eV_against_the_top_on_the_structures_mesh": -0.58, "parting_Rh1–N6_Å": 2.82, "bonded": "Rh to 3 Zn; N to 1 Zn (×2)"}}, "at_the_top": {"bonds_to_the_slab_Å": {"Rh1–Zn(l)": [2.65, 2.78, 2.87], "N6–Zn(l)": [2.25]}, "own_bonds_Å": {"Rh1–N6": 2.2, "C2–N6": 1.46, "N6–C7": 1.36, "C7–C8": 1.5, "Rh1–N12": 2.4, "C7–N12": 1.33, "N12–C13": 1.46, "Rh1–C17": 1.9, "C17–O18": 1.16, "Rh1–C19": 1.84, "C19–O20": 1.16}, "bader_charge_e": -0.47, "bader_charges_e": {"Rh1": 0.35, "C2": 0.32, "N6": -1.12, "C7": 0.97, "C8": 0.01, "N12": -1.12, "C13": 0.33, "C17": 0.94, "O18": -1.12, "C19": 0.91, "O20": -1.13}, "work_function_eV": {"the_layer_alone": 4.65, "with_it": 4.07}, "wavenumbers_cm-1": "52i 34 36 45 57 72 75 93 94 106 120 143 159 205 207 232 265 300 321 338 357 369 421 445 480 511 528 543 550 783 925 998 1020 1073 1086 1105 1123 1141 1333 1350 1381 1400 1404 1420 1429 1437 1442 1447 1484 1938 1980 2898 2900 2941 2958 2959 2990 2998 3007 3047", "structure_Å": "Rh1 0.00 0.00 4.44; C2 1.85 -2.58 5.04; H3 1.69 -2.50 6.13; H4 1.05 -3.21 4.63; H5 2.81 -3.10 4.85; N6 1.80 -1.27 4.41; C7 2.58 -0.29 4.94; C8 3.71 -0.59 5.87; H9 3.34 -0.71 6.90; H10 4.45 0.22 5.86; H11 4.21 -1.53 5.59; N12 2.21 0.94 4.59; C13 2.73 2.08 5.32; H14 2.56 1.98 6.41; H15 3.81 2.25 5.14; H16 2.20 2.99 4.98; C17 -0.86 -1.08 5.75; O18 -1.58 -1.69 6.42; C19 -1.21 1.36 4.72; O20 -1.90 2.18 5.16; Zn(l) 0.01 1.29 2.13; Zn(l) 1.39 -1.14 2.20; Zn(l) -1.32 -1.08 2.24"}}, "notes": ["In RPBE the reactant lies above the free molecule at this structure, so barriers and rates from that state mean little there."], "notes_on_the_results": {"doubts": ["Rh(Me-amd)(CO)2* on the clean face has a ligand that touches its Rh only by another atom than the usual C, which is 2.60 Å away."]}, "run_times": ["a search for a fragment's layers with the learned potential PET-MAD (133 atoms): 1,267 s on 16 vCPUs (AMD EPYC).", "anneals by molecular dynamics, and relaxations with a learned potential, and not DFT (125 atoms): 46 s on one shared H100.", "relaxations with a learned potential, and not DFT (125 atoms): 1 s on one shared H100.", "rev-vdW-DF2 relaxation of a slab in our DFT code, 2 runs (125 atoms): 81 to 326 s each on 16 vCPUs (AMD EPYC, Intel Xeon).", "rev-vdW-DF2 single point on a slab in our DFT code, with a search for lower electronic states, 2 runs (125 atoms): 76 to 1,371 s each on 16 vCPUs (AMD EPYC, Intel Xeon).", "a search for a fragment's poses with the learned potential PET-MAD (145 atoms): 3,862 s on 16 vCPUs (Intel Xeon).", "a search for a step's saddles with the learned potential PET-MAD (145 atoms): 3,548 s on 16 vCPUs (Intel Xeon).", "rev-vdW-DF2 search for a saddle and its ends in our DFT code, with the learned potential PET-MAD choosing the steps (145 atoms): 7,817 s on 16 vCPUs (Intel Xeon).", "a run of our DFT code that needed more memory, 2 runs (125 to 145 atoms): 338 to 767 s each on 16 vCPUs (Intel Xeon).", "rev-vdW-DF2 single point on a slab in our DFT code, with a search for lower electronic states, 2 runs (125 to 145 atoms): 651 to 657 s each on 32 vCPUs (AMD EPYC, Intel Xeon).", "r²SCAN+rVV10 single point on a slab in our DFT code, with a search for lower electronic states, 2 runs (125 to 145 atoms): 414 to 886 s each on 16 vCPUs (AMD EPYC, Intel Xeon).", "optB88-vdW single point on a slab in our DFT code, with a search for lower electronic states, 2 runs (125 to 145 atoms): 171 to 262 s each on 16 vCPUs (Intel Xeon).", "RPBE single point on a slab in our DFT code, with a search for lower electronic states, 2 runs (125 to 145 atoms): 95 to 169 s each on 16 vCPUs (AMD EPYC, Intel Xeon).", "rev-vdW-DF2 force constants of an adsorbate by finite differences in our DFT code, 4 runs (145 atoms): 1,807 to 3,742 s each on 16 vCPUs (AMD EPYC, Intel Xeon)."]}